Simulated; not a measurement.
{"formula": "BaSr2CaSe4", "space_group": "P2/m", "property": "band gap under pressure", "method": {"name": "r²SCAN+rVV10, from cells of slightly less and more volume with the shape and atoms relaxed, at 0 K", "program": "dft", "known_error": "In our tests of r²SCAN on nine mostly stiff crystals without moments, the gap's dE/d ln V was on average 1.0 eV from the measured one and its dE/dP 7 meV per GPa, though a soft crystal's error per GPa can be many times that."}, "notes": ["The remaining notes are on the crystal's structure and ground state.", "The gap in r²SCAN+rVV10 is typically 20 to 30% too narrow, by our tests."], "values": {"gap_slope_with_pressure_meV_per_GPa": -45.8, "gap_slope_with_log_volume_eV": 2.12, "least_direct_gap_slope_with_log_volume_eV": 2.12, "hydrostatic_bulk_modulus_GPa": 46.3}, "structure": {"cell": {"a": 7.671, "b": 4.43, "c": 7.68, "beta": 109.43}, "sites": [["Ba", "1a", 0, 0, 0], ["Sr", "1e", 0.5, 0.5, 0], ["Sr", "1g", 0.5, 0, 0.5], ["Ca", "1f", 0, 0.5, 0.5], ["Se", "2m", 0.2462, 0, 0.737], ["Se", "2n", 0.2553, 0.5, 0.2639]], "relaxed_in": "r²SCAN+rVV10", "starting_structure": "a calculated one from the Alexandria database"}, "ground_state": {"method": "r²SCAN+rVV10", "program": "dft", "energy_above_hull_meV_per_atom": 40, "band_gap_eV": 2.42, "magnetic_order": "none"}, "notes_on_the_results": {"notes": ["With 2% less and more volume (steps of 0.02 in ln V), and the shape and atoms relaxed, the pressure changes by +0.97 and −0.89 GPa, which is a bulk modulus of 46.3 GPa. Each 1% of volume changes a by 0.34%, b by 0.34% and c by 0.32%, and the angles too.", "The r²SCAN+rVV10 gap changes by −44 meV when squeezed and by +41 meV when stretched, so dE/d ln V is 2.12 eV and dE/dP is −45.8 meV per GPa.", "The gap stays direct, so the least direct gap has nearly the same slope."]}, "run_times": {"this_property": ["r²SCAN+rVV10 relaxation in a fixed cell, 7 runs (8 atoms, 144 k-points): from 8 s (1 step) to 14 s (3 steps) on 16 vCPUs (AMD EPYC), summing to 74 s.", "r²SCAN+rVV10 single point with band energies, 3 runs (8 atoms, 36 k-points, bands at 46 k-points): 8 to 9 s each on 4 vCPUs (AMD EPYC), summing to 26 s.", "Together these used 21 vCPU-minutes."]}}